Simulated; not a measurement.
{"formula": "FrMo(SO4)2", "space_group": "P-3", "property": "orbital make-up of the electronic states", "method": {"name": "r²SCAN+U (U = 2.7 eV on Mo), with Löwdin's projections of the states", "program": "our DFT code", "known_error": "In our tests on eleven compounds of Cr to Ni, VASP's U, which acts on other orbitals than our DFT code's, gave the d states 1 to 9 points more of the valence edge, in one made the lowest empty state another band's, and moved the d states' centre up by up to 0.4 eV and the anion's p down by up to 0.6 in the five where those were compared, while another choice of orbitals often changes a share by 10 to 60% of itself."}, "notes": ["Our DFT code projects the states on free atoms' orbitals, made orthogonal by Löwdin's method, and our own script averages over energy, so counts and shares are approximate.", "A shell's centre is the mean energy of the middle 80% of its filled states, over all its element's atoms, and its marks are the means around their 10% and 90% points. Its count includes its share of the bonds, so a formally empty shell has one too.", "What a shell has below the lowest energy that is counted, as in the 2s bands of N, O and F, is left out, so its count can be short.", "Energies are from the valence-band top, and states are counted down to −12 eV. A shell may have gaps between its marks, so its centre is a mean and needn't be a level. Weight in a distant band can pull a mark far out, and the centre too.", "The U lowers the filled states of the shell that it acts on and raises the empty ones, so these figures depend on its size.", "The shares of the highest filled and the lowest empty state are means over any states that are degenerate with them. Those within 0.3 eV can differ, since a flatter band nearby can outweigh that state.", "The rest of the states lies in shells that aren't named, such as most elements' outer s, or in no orbital, as between the atoms. Most metals' empty p shells aren't projected on, so their neighbours' counts and shares take in part of that weight.", "The values leave out spin–orbit coupling.", "The remaining notes are on the crystal's structure and ground state.", "Nearly all the compounds of Fr from which the hull is built are copies of like elements' compounds, so a missing competing phase is likelier than usual.", "The gap in r²SCAN+U may be too narrow, but a U on Mo or W can also open a gap in a crystal that is really a metal.", "r²SCAN+U can choose the wrong magnetic order, or give one to a crystal that really has none."], "caution": "The crystal's structure or ground state is in some doubt; see the notes after the results.", "values": {"filled_shells": {"Mo 4d": {"electrons_per_atom": 4.0, "centre_eV": -2.72, "lower_mark_eV": -7.7, "upper_mark_eV": -0.2}, "S 3p": {"electrons_per_atom": 1.2, "centre_eV": -7.35, "lower_mark_eV": -8.3, "upper_mark_eV": -4.2}, "O 2p": {"electrons_per_atom": 4.9, "centre_eV": -4.09, "lower_mark_eV": -8.2, "upper_mark_eV": -1.6}}, "shares_within_0.3_eV_of_the_valence_band_top_percent": {"Mo 4d": 50, "O 2p": 47, "S 3p": 1, "the rest": 2}, "shares_within_0.3_eV_of_the_conduction_band_bottom_percent": {"Mo 4d": 76, "O 2p": 10, "S 3p": 3, "the rest": 11}, "shares_of_the_highest_filled_state_percent": {"O 2p": 49, "Mo 4d": 48, "the rest": 2}, "shares_of_the_lowest_empty_state_percent": {"Mo 4d": 85, "O 2p": 5, "S 3p": 2, "the rest": 8}, "other_spins_edge_below_the_valence_band_top_eV": 1.44, "other_spins_edge_above_the_conduction_band_bottom_eV": 0.13, "top_and_bottom_have_opposite_spins": true}, "structure": {"cell": {"a": 4.984, "c": 9.153}, "sites": [["Fr", "1a", 0, 0, 0], ["Mo", "1b", 0, 0, 0.5], ["S", "2d", "1/3", "2/3", 0.3071], ["O", "2d", "1/3", "2/3", 0.1484], ["O", "6g", 0.0697, 0.3707, 0.3617]], "relaxed_in": "r²SCAN+U (U = 2.7 eV on Mo)", "starting_structure": "a guess, made by putting other elements into another crystal's structure, with its cell estimated from like compounds, by learned potentials and a fit to DFT's volumes"}, "ground_state": {"method": "r²SCAN+U", "program": "our DFT code", "energy_above_hull_meV_per_atom": 0, "magnetic_order": "ferromagnetic", "kind_of_order_is_decided_in_this_method": false}, "notes_on_the_results": {"notes": ["The remaining notes are on the crystal's structure and ground state.", "The magnetic order is undecided, since the lowest states are too close to rank with confidence."]}, "run_times": {"this_property": ["Our DFT code, r²SCAN+U single point with density of states (12 atoms, 108 k-points, 1,014-point k-mesh for the density of states, spin-polarised): 41 s on 16 vCPUs (Intel Xeon)."]}}